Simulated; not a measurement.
{"formula": "In2Cr2TiS6", "space_group": "C2/m", "property": "lattice thermal conductivity", "of": {"temperature_K": 300}, "method": {"name": "harmonic phonons by finite displacements in r²SCAN", "program": "Our DFT code for the forces and phonopy 4.13 for the interpolation, with our own scripts for the force constants and sums", "known_error": "In our tests of r²SCAN, 11 of 136 crystals with a measured structure had an imaginary mode, and in 7 crystals whose lowest mode was at 20i to 73i cm⁻¹, VASP's lay within 9 cm⁻¹ of it."}, "notes": ["Its magnetic state has less symmetry than its space group, as has any distortion that comes with it, which can split modes, and where it makes two kinds of one named point, the softer is listed.", "Wavevectors q are in the reciprocal axes of the conventional cell.", "The remaining notes are on the crystal's structure and ground state.", "r²SCAN can choose the wrong magnetic order, or give one to a crystal that really has none."], "caution": "The crystal's structure or ground state is in some doubt; see the notes after the results.", "structure": {"cell": {"a": 6.035, "b": 10.507, "c": 7.619, "beta": 105.29}, "sites": [["In", "4g", 0, 0.1633, 0], ["Cr", "4h", 0, 0.3316, 0.5], ["Ti", "2c", 0, 0, 0.5], ["S", "4i", 0.2766, 0, 0.3168], ["S", "8j", 0.2289, 0.1674, 0.6846]], "relaxed_in": "r²SCAN", "starting_structure": "a calculated one from the Alexandria database"}, "values": {"conductivity_W_per_m_K": null}, "ground_state": {"method": "r²SCAN", "program": "our DFT code", "energy_above_hull_meV_per_atom": 58, "magnetic_order": "antiferromagnetic", "kind_of_order_is_decided_in_this_method": false}, "notes_on_the_results": {"notes": ["No conductivity was calculated, since the Boltzmann equation needs every phonon to be real.", "There are imaginary modes at 5 of the 8 wavevectors that were calculated. The lowest calculated mode is 25i cm⁻¹ at q = (0, 0, 1/2). It has 100% of its kinetic energy on In, and moves the atoms mostly along c. In moves furthest. So the crystal would probably distort at 0 K, unless zero-point motion prevents it. Heat can make such a structure stable, which harmonic phonons can't show. The interpolation between the waves goes down to 35i cm⁻¹, which may be its own error.", "The remaining notes are on the crystal's structure and ground state.", "In its magnetic order, a distortion strains the crystal by up to 0.2% and shifts atoms by up to 0.01 Å, which is averaged out in the structure that is given.", "Without a U, the gap in r²SCAN of a compound with moments on an open d shell can be several times too narrow."]}, "run_times": {"this_property": ["Our DFT code, r²SCAN single point, 163 runs (spin-polarised): from 47 s (22 atoms, 128 k-points) to 3.4 min (44 atoms, 64 k-points) on 16 vCPUs (AMD EPYC), summing to 6.2 h.", "Our DFT code, PBEsol+U single point, 7 runs (22 atoms, spin-polarised): from 12 s (12 k-points, light settings) to 29 s (24 k-points) on 4 vCPUs (AMD EPYC), summing to 1.9 min.", "Our DFT code, PBEsol+U single point (22 atoms, 96 k-points, spin-polarised): 26 s on 16 vCPUs (AMD EPYC).", "Our DFT code, PBEsol+U relaxation, 2 runs (22 atoms, spin-polarised): 41 s (60 k-points, 7 steps) and 69 s (192 k-points, 2 steps) on 16 vCPUs (AMD EPYC).", "Our DFT code, PBEsol+U search for the lowest filling of the orbitals (22 atoms, 8 k-points, spin-polarised, light settings): 36 s on 4 vCPUs (AMD EPYC).", "Our DFT code, PBEsol+U single point with band energies, 2 runs (22 atoms, 192 k-points, spin-polarised): 60 s (bands at 22 k-points) and 1.7 min (bands at 299 k-points) on 16 vCPUs (AMD EPYC).", "phonopy, phonon spectrum and thermal properties from given force constants (11 atoms): 2 s on 4 vCPUs (Intel Xeon).", "phonopy, phonon density of states from given force constants (11 atoms): 1 s on 4 vCPUs (Intel Xeon).", "Together these used 100 vCPU-hours."]}}